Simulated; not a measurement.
{"film": "amorphous In–Ga–Zn oxide (In:Ga:Zn = 3:1:1)", "defect": "one added H", "method": "Plane-wave PAW DFT in VASP 6.6.1, with the potentials In_d, Ga_d_GW, Zn, O and H, at 450 eV, in a periodic amorphous cell of about 72 metal atoms, made self-consistent at the one k-point (¼, ¼, ¼). Each run begins with a rough one in PBEsol, which in a charged cell gives a BRMIX warning, as it starts from neutral atoms. Every run is a single point at a structure that r²SCAN relaxed in our DFT code, in a cell that a learned potential had quenched. A defect's structure is a minimum from a search about one site. It needn't be the lowest there, nor its charge the stable one. The cell has one defect for about 100 O, and a uniform background cancels any charge. Its O are matched to the perfect film's by the least movement, which also names any vacant site, and a distance from the defect is from the nearest of that site and its H. r²SCAN and LAK are meta-GGAs, and HSE06 is a screened hybrid. A quadrupole coupling, as NMR sees it, is C_Q = eQV_zz/h, where V_zz is the largest principal value in size of the electric field gradient at the nucleus, with the atoms at rest and no spin. η is that tensor's asymmetry, from 0 to 1, and near 1 the sign of C_Q means little. Q is 2.85783 for ²H, −25.58 for ¹⁷O, 772 for ¹¹⁵In, 107 for ⁷¹Ga and 122 for ⁶⁷Zn, in mb (Pyykkö, Mol. Phys. 116, 1328, 2018), the last good to 8%. The cores are frozen, so their polarisation is left out. The atoms described are any H, any hydroxyl's O, the nearest metal to any H on metal and, where electrons are trapped, the nearby metal or pair of metals whose spheres gain most s electrons in r²SCAN. Beside an H, those must also match the metals that hold the electrons in our DFT code. If that leaves no O or no metal, the most changed one is added, which is that within 4 Å whose 1s level the defect moves most, up or down. In, Ga and Zn count as bonded to O within 2.65, 2.35 and 2.5 Å, and to H within 2.45, 2.2 and 2.25, and H to O within 1.3.", "film's_making": "The film is modelled by 8 cubic, periodic and stoichiometric cells of 168 atoms, with no surface and no hydrogen of their own. A learned potential cooled each from a melt, at 10 K/ps from 1,900 to 700 K, at no pressure. r²SCAN relaxed the cells to zero pressure, though a cube keeps a shear stress of about 1 GPa, and aged them: it put a vacancy (neutral, and +2) or a proton at each O, or a hydride beside each metal atom, relaxed, undid that and relaxed again, and kept any form that was over 0.04 eV lower with no O–O or metal–metal bond. A wider search can still find lower ones. A sputtered or ALD film isn't made so, and its structure may differ.", "known_errors": "Against PySCF's r²SCAN with all electrons in 11 small molecules, the gradients at In, Ga and Zn were on average 10 to 12% too small with the usual potentials, and 2 to 4% with semicore ones, which free the next s and p shells. With either they were about 4% too small at O, and 3% too large at H. In four cells of amorphous InGaZnO₄, semicore potentials raised In's by 10%, Ga's by 9% and Zn's by 4%. No value here is corrected for that. In five defects' cells with the usual potentials, a cutoff of 600 eV or four k-points moved an element's in r²SCAN by under 1% on average. No larger cell was tried, and no second code has repeated a film.", "lab_check": "Against seven measured couplings of Zn, Ga and O in crystalline oxides and hydroxides, r²SCAN's median miss was 20%, which misses our bar of 15%, LAK's 20% and HSE06's 18%. r²SCAN's were 20 to 26% too small at three Ga, 43% at the one Zn, and up to 17% too large at three O. With semicore potentials, which we tried afterwards, its median miss was 18%. We found none at In or H, or in a film.", "series": "Quadrupole couplings: added H atoms in amorphous In–Ga–Zn oxide (In:Ga:Zn = 3:1:1)", "cell": {"name": "cell 2, site 159", "atoms_with_no_defect": "In42 Ga14 Zn14 O98", "side_Å": 12.91, "film's_density_g/cm³": 6.27}, "charge": "+1", "hydrogen_is": "a hydroxyl", "atoms_within_4_Å_of_the_defect_or_described_below,_by_their_numbers_in_this_cell,_xyz_in_Å": "H 168: 0.00 0.00 0.00; O 141: 0.72 0.62 -0.19; O 90: -1.09 -0.73 1.59; In 38: 1.31 0.75 1.96; O 159: -1.85 1.65 -0.79; Zn 65: -0.10 2.51 -0.68; In 30: -2.16 1.15 1.27; In 22: 2.64 -0.27 -0.87; Zn 62: -2.18 -0.13 -1.82; O 153: -0.36 2.07 1.92; O 103: 2.75 -0.63 1.20; O 140: -0.12 -2.93 -0.92; In 11: -1.58 -2.62 0.64; O 85: -0.81 -0.47 -3.14; In 34: 0.71 -1.87 -2.62; O 163: -2.75 -1.78 -1.00; O 75: 1.92 0.18 -2.85; O 87: 0.78 2.77 -2.40; O 78: 3.35 1.72 -0.67; O 89: 2.47 -2.46 -1.62; In 14: -0.70 -1.50 3.61; O 88: 0.44 0.41 3.95", "about_this_form": ["The film doesn't go back once this defect is undone, so its changes include a lasting rearrangement."], "nuclei": [{"nucleus": "²H of atom 168", "is": "a hydroxyl's H", "neighbours_(and_how_many_O_each_metal_has)": "nearest O at 0.975 and 2.06 Å; its O has Zn at 2.12 Å (4 O), In at 2.22 Å (6 O), In at 2.23 Å (5 O)", "C_Q_MHz": {"r²SCAN": 0.27, "LAK": 0.27, "HSE06": 0.272}, "η": {"r²SCAN": 0.03, "LAK": 0.03, "HSE06": 0.03}}, {"nucleus": "¹⁷O of atom 141", "is": "a hydroxyl's O", "neighbours_(and_how_many_O_each_metal_has)": "Zn at 2.12 Å (4 O), In at 2.22 Å (6 O), In at 2.23 Å (5 O); H at 0.975 Å", "from_the_defect_Å": 0.97, "in_the_perfect_film": "Zn at 1.99 Å (4 O), In at 2.07 Å (5 O), In at 2.09 Å (5 O)", "moved_from_there_Å": 0.18, "in_the_perfect_film_in_r²SCAN": {"C_Q_MHz": 2.6, "η": 0.92}, "C_Q_MHz": {"r²SCAN": -5.98, "LAK": -6.34, "HSE06": -5.95}, "η": {"r²SCAN": 0.22, "LAK": 0.2, "HSE06": 0.23}}, {"nucleus": "¹¹⁵In of atom 38", "is": "the most changed metal within 4 Å", "neighbours": "O at 2.10, 2.12, 2.13, 2.20 and 2.23 Å; nearest metal Zn at 2.87 Å", "from_the_defect_Å": 2.47, "in_the_perfect_film": "O at 2.09, 2.09, 2.14, 2.16 and 2.24 Å; nearest metal Ga at 3.00 Å", "moved_from_there_Å": 0.9, "in_the_perfect_film_in_r²SCAN": {"C_Q_MHz": 265, "η": 0.6}, "C_Q_MHz": {"r²SCAN": 314, "LAK": 309, "HSE06": 330}, "η": {"r²SCAN": 0.34, "LAK": 0.36, "HSE06": 0.35}}], "other_atoms_within_4_Å": {"columns": "the atom (and its neighbours), its distance from the defect in Å, C_Q in MHz in the perfect film in r²SCAN, the same here in r²SCAN, LAK and HSE06, and η here in r²SCAN", "rows": ["O 90 (In3, was In4) 2.06 1.65 3.21 2.94 3.44 0.41", "O 159 (In2Zn2) 2.60 -2.13 2.25 2.15 2.31 0.64", "Zn 65 (4 O) 2.60 21.3 23.2 23.9 23.4 0.57", "In 30 (5 O) 2.76 -254 -191 -189 -199 0.99", "In 22 (6 O, was 5 O) 2.79 -157 -106 -106 -113 0.90", "Zn 62 (4 O) 2.84 21.9 23.3 23.8 23.7 0.09", "O 153 (In2Ga) 2.85 2.08 2.68 2.54 2.77 0.20", "O 103 (In2Zn2) 3.07 -2.38 3.34 3.08 3.57 0.73", "O 140 (In4) 3.07 3.24 3.49 3.24 3.70 0.07", "In 11 (6 O) 3.12 -128 -116 -115 -124 0.35", "O 85 (In3Zn) 3.28 1.80 1.87 1.66 1.97 0.43", "In 34 (6 O) 3.30 185 188 187 200 0.89", "O 163 (In3Zn) 3.42 1.69 1.88 1.79 1.93 0.62", "O 75 (In4Ga, was In3Ga) 3.44 -3.20 -2.79 -2.67 -2.90 0.75", "O 87 (In3Zn) 3.74 -2.09 -2.16 -2.00 -2.32 0.67", "O 78 (In2Zn2) 3.83 2.99 2.69 2.48 2.88 0.67", "O 89 (In2Ga) 3.84 3.80 -3.35 -3.17 -3.51 0.85", "In 14 (6 O) 3.97 -208 -174 -174 -183 0.80", "O 88 (In2GaZn) 4.00 2.93 2.37 2.25 2.46 0.49"]}, "run_times": ["r²SCAN ground state, with core levels and field gradients, in VASP, 2 runs (168 to 169 atoms): 621 to 664 s each on 16 vCPUs (AMD EPYC).", "LAK ground state, with core levels and field gradients, in VASP (169 atoms): 842 s on 16 vCPUs (AMD EPYC).", "HSE06 ground state, with core levels and field gradients, in VASP (169 atoms): 3,283 s on 16 vCPUs (AMD EPYC)."]}